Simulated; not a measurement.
{"formula": "TiC", "space_group": "Fm-3m", "property": "the elastic constants, and the bulk, shear and Young's moduli, in a hybrid", "method": {"name": "small strains in a hybrid, starting from the crystal as relaxed in r²SCANh", "program": "dft", "run_in": "r²SCANh", "as_run": ["The DFT code strained the relaxed crystal in r²SCANh. Its stresses are corrected for a coarse k-mesh by runs of r²SCAN. r²SCAN has next to no gap there, so that correction is rough. With unscreened exchange a metal's shear constants may be further off."], "in_general": "The crystal is strained slightly along each independent direction, in the hybrid that relaxed it and its own magnetic order. Each cell's atoms are relaxed on a coarse k-mesh, and r²SCAN's change of stress on a fine one corrects for that, except in a magnetic or correlated insulator, or where a strain nearly closes r²SCAN's gap. The moduli are Hill's means at 0 K. The DFT code relaxes the crystal and each strained cell's atoms, and gives the stresses. Our own scripts combine them and fit the constants.", "caveats": ["Those differ slightly, which adds to the error of any difference between the runs, and can by itself fail a check."]}, "caution": "Some of these results are doubtful; see the notes after them.", "structure": {"cell": {"a": 4.318}, "sites": [["Ti", "4a", 0, 0, 0], ["C", "4b", 0.5, 0.5, 0.5]], "relaxed_in": "r²SCANh", "starting_structure": "a measured one from the Crystallography Open Database"}, "values": {"bulk_modulus_in_GPa": 272, "shear_modulus_in_GPa": 203, "Young's_modulus_in_GPa": 488}, "notes_on_the_results": {"notes": ["The DFT code strained the relaxed crystal in r²SCANh. Its stresses are corrected for a coarse k-mesh by runs of r²SCAN. r²SCAN has next to no gap there, so that correction is rough. With unscreened exchange a metal's shear constants may be further off.", "Elastic constants in GPa (atoms relaxed under strains of about 2%): C₁₁ = 545, C₁₂ = 136, C₄₄ = 202.", "A polycrystal, by Hill's mean: bulk modulus 272 GPa, shear modulus 203 GPa, Young's modulus 488 GPa, Poisson's ratio 0.20.", "With 3,375 k-points on the coarse mesh in place of 2,197, the bulk and shear moduli are 272 and 202 GPa, and single strains' stiffnesses move by up to 1%.", "Held at the hybrid's lattice and not its own, and with its atoms relaxed, r²SCAN gives a bulk modulus of 271 GPa and a shear modulus of 196 GPa."], "on_the_method": {"caveats": ["With 3,375 k-points on the coarse mesh in place of 2,197, the bulk and shear moduli are 272 and 202 GPa, and single strains' stiffnesses move by up to 1%."]}}, "run_times": {"this_calculation": ["r²SCAN relaxation in a fixed cell for the elastic constants (2 atoms, 27×27×27 k-mesh, 1 step): 6 s on 4 vCPUs (AMD EPYC).", "r²SCAN relaxation in a fixed cell for the elastic constants, 2 runs (2 atoms, 27×27×27 k-mesh, 1 step): 10 to 17 s each on 16 vCPUs.", "r²SCANh relaxation in a fixed cell for the elastic constants, 2 runs (2 atoms, 13×13×13 k-mesh, 1 step): 2.4 to 2.5 min each on 16 vCPUs (Intel Xeon).", "r²SCAN single point for the elastic constants, 4 runs (2 atoms): from 8 s (13×13×13 k-mesh) to 9 s (15×15×15 k-mesh) on 4 vCPUs (AMD EPYC), summing to 34 s.", "r²SCAN single point for the elastic constants, 2 runs (2 atoms, 27×27×27 k-mesh): 13 s each on 4 vCPUs (AMD EPYC).", "r²SCANh single point for the elastic constants, 2 runs (2 atoms, 15×15×15 k-mesh): 1.7 to 2.6 min each on 16 vCPUs.", "Together these used 2.6 vCPU-hours."]}}